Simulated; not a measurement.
{"formula": "CoTi(PO4)2", "space_group": "P-1", "property": "refractive index and optical absorption", "method": {"name": "r²SCAN+U by independent particles, moved to HSE06's gap, without excitons, local fields, phonons or spin–orbit coupling", "program": "dft", "known_error": "We have no test on magnets, and in our tests on 54 other crystals with direct gaps over 1.2 eV, it missed the refractive index measured below the gap by 3% on average."}, "notes": ["In a magnet one shift for all transitions is crude, and those within an ion's own shell, which colour many such crystals, are missing.", "The onsets share the error of HSE06's gap. In our tests on 44 magnetic insulators of 3d metals, HSE06 missed the measured gap, mostly an edge of absorption, by 0.7 eV on average, and was usually too wide.", "The remaining notes are on the crystal's structure and ground state.", "In our tests on oxides, the gap in r²SCAN with a U missed measured ones by 0.5 eV on average, and was about as often too wide as too narrow.", "r²SCAN+U can choose the wrong magnetic order, or give one to a crystal that really has none.", "With a U, an order of the d orbitals can distort a crystal far more than it really does."], "values": {"refractive_index_at_long_wavelengths": 1.87, "electronic_permittivity": 3.49, "refractive_index_at_589_nm": 1.92, "refractive_index_at_589_nm_by_polarisation": {"at 35° from a": 1.89, "at 12° from b": 1.9, "at 34° from c": 1.97}, "birefringence_at_long_wavelengths": 0.067, "birefringence_at_589_nm": 0.079, "abbe_number": 20, "onset_of_direct_absorption_at_1_per_μm_eV": 3.55, "onset_above_band_gap_eV": 0.04, "onset_of_direct_absorption_at_10_per_μm_eV": 3.87, "direct_absorption_at_589_nm_per_μm": 0, "efficiency_of_an_ideal_solar_cell_0.5_μm_thick_by_direct_absorption_percent": 1.1}, "structure": {"cell": {"a": 4.857, "b": 5.846, "c": 9.832, "alpha": 90.08, "beta": 90.81, "gamma": 90.38}, "sites": [["Co", "2i", 0.0504, 0.2489, 0.2732], ["Ti", "2i", 0.4535, 0.2497, 0.7739], ["P", "2i", 0.1275, 0.7496, 0.4057], ["P", "2i", 0.4243, 0.7503, 0.9061], ["O", "2i", 0.1622, 0.7469, 0.5564], ["O", "2i", 0.1769, 0.2474, 0.6373], ["O", "2i", 0.2689, 0.2453, 0.1063], ["O", "2i", 0.2782, 0.5499, 0.3312], ["O", "2i", 0.2798, 0.9581, 0.8352], ["O", "2i", 0.2833, 0.9498, 0.3333], ["O", "2i", 0.2841, 0.5423, 0.8315], ["O", "2i", 0.3471, 0.7465, 0.0578]], "relaxed_in": "r²SCAN+U (U = 2.3 eV on Co and 1.4 eV on Ti)", "starting_structure": "a calculated one from the Materials Project"}, "ground_state": {"method": "r²SCAN+U", "program": "dft", "energy_above_hull_meV_per_atom": 34, "magnetic_order": "antiferromagnetic"}, "notes_on_the_results": {"notes": ["Every transition is moved up by 0.86 eV, which makes the least direct gap 3.52 eV, as in HSE06. That is also its band gap, to within 0.02 eV.", "The transition across r²SCAN+U's least direct gap is forbidden or nearly so: its Kane energy 2|p|²/m is under 0.01 eV. No transition at that point up to 3.0 eV higher has a mean Kane energy of 1 eV.", "Some polarisation reaches 1 per μm at 3.54 eV, and at 3.62 eV all of them do, a spread of 0.08 eV. The first polarisation lies at 13° from b and the last at 16° from c, 89° apart.", "Up to 11 eV, the mean ε₂, smoothed, has peaks of 0.94 at 3.9 eV, 2.7 at 5.2 eV, 2.2 at 6.2 eV and 2.2 at 7.6 eV.", "The remaining notes are on the crystal's structure and ground state.", "The crystal's structure is within 0.1 Å of space group P2_1/m.", "The crystal's relaxation began in space group P2_1/m with 24 atoms in the primitive cell, and didn't keep that symmetry."]}, "run_times": {"this_property": ["HSE06 single point with band energies (48 atoms, 18 k-points, bands at 8 k-points, spin-polarised): 2.7 min on 32 vCPUs (AMD EPYC).", "r²SCAN+U single point with independent-particle optics, 2 runs (48 atoms, 72 k-points, spin-polarised): 4.2 min (1 k-point for the optics, 111 empty bands) and 47 min (167 empty bands) on 16 vCPUs (AMD EPYC).", "Together these used 15 vCPU-hours."]}}